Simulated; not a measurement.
{"formula": "K2Co2PdSe4", "space_group": "Fmmm", "property": "refractive index and optical absorption", "method": {"name": "r²SCAN by independent particles, moved to HSE06's gap, without excitons, local fields, phonons or spin–orbit coupling", "program": "dft", "known_error": "We have no test on magnets, and in our tests on 54 other crystals with direct gaps over 1.2 eV, it missed the refractive index measured below the gap by 3% on average."}, "notes": ["HSE06 can open a false gap in a magnetic chalcogenide, pnictide or intermetallic compound of V, Cr, Fe, Co or Ni that is really a metal, or make a real gap far too wide: in one of our tests three times the measured one.", "The onsets share the error of HSE06's gap. In our tests on 44 magnetic insulators of 3d metals, HSE06 missed the measured gap, mostly an edge of absorption, by 0.7 eV on average, and was usually too wide.", "Coordinates of k are in the reciprocal axes of the conventional cell.", "The remaining notes are on the crystal's structure and ground state.", "r²SCAN's large moments can open a gap in a chalcogenide or pnictide of Fe, Co or Ni that is really a metal, as FeSe is, though a real gap may also be over twice as wide.", "r²SCAN can choose the wrong magnetic order, or give one to a crystal that really has none."], "caution": "Some of these results are doubtful; see the notes after them.", "structure": {"cell": {"a": 6.084, "b": 10.632, "c": 13.532}, "sites": [["K", "8i", 0, 0, 0.347], ["Co", "8e", 0.25, 0.25, 0], ["Pd", "4a", 0, 0, 0], ["Se", "16m", 0, 0.1747, 0.1195]], "relaxed_in": "r²SCAN", "starting_structure": "a calculated one, made by putting other elements into a structure from the Materials Project or the Crystallography Open Database and relaxing it with the learned potential PET-OMat"}, "values": {"refractive_index_at_long_wavelengths": 2.73, "electronic_permittivity": 7.44, "refractive_index_at_589_nm": 3.5, "refractive_index_at_589_nm_by_polarisation": {"along a": 4.21, "along b": 3.31, "along c": 2.96}, "birefringence_at_long_wavelengths": 0.234, "birefringence_at_589_nm": 1.258, "abbe_number": null, "onset_of_direct_absorption_at_1_per_μm_eV": 1.79, "onset_above_band_gap_eV": 0.19, "onset_of_direct_absorption_at_10_per_μm_eV": 1.94, "direct_absorption_at_589_nm_per_μm": 13, "efficiency_of_an_ideal_solar_cell_0.5_μm_thick_by_direct_absorption_percent": 23.5}, "ground_state": {"method": "r²SCAN", "program": "dft", "energy_above_hull_meV_per_atom": 66, "magnetic_order": "antiferromagnetic"}, "notes_on_the_results": {"notes": ["Every transition is moved up by 1.09 eV, which makes the least direct gap 1.77 eV, as in HSE06. The band gap in HSE06 is 1.60 eV, and without phonons nothing is absorbed between the two.", "The transition across r²SCAN's least direct gap, at a point near k = (0.4, 0.44, 1), is weak: its Kane energy 2|p|²/m is 0.04 eV, as a mean over polarisations (0.00 along a, 0.00 along b and 0.11 along c). No transition at that point up to 3.0 eV higher has a mean Kane energy of 1 eV.", "Some polarisation reaches 1 per μm at 1.77 eV, and at 1.95 eV all of them do, a spread of 0.17 eV. By axis, it is first reached at 1.95 eV along a, 1.87 eV along b and 1.77 eV along c.", "Up to 9 eV, the mean ε₂, smoothed by 0.1 eV, has peaks of 8.0 at 2.3 eV, 7.1 at 3.5 eV, 5.2 at 5.1 eV and 6.3 at 6.3 eV.", "Light of 589 nm lies above the direct gap, so the index there is the real part of a complex one, which we haven't tested and which can change fast with the wavelength. The mean index doesn't rise from 656 nm to 486, where it is 3.67 and 2.67, so it has no Abbe number.", "Sunlight (AM1.5G) offers 25.4 mA/cm² above the band gap of 1.60 eV, of which a film 500 nm thick on a mirror, with no reflection at its front, absorbs 19.7 by direct transitions. With only the radiative loss of a perfect absorber with that gap, a film's efficiency would be 23.5%. That is as uncertain as the absorption near the edge.", "The shift exceeds the gap that it corrects, so the strength of the absorption near the edge is uncertain. Where that absorption is strong, the index is uncertain too, even at long wavelengths. In a magnet one shift for all transitions is crude, and those within an ion's own shell, which colour many such crystals, are missing.", "The remaining notes are on the crystal's structure and ground state.", "Against the structure on which the magnetic orders were first compared, the lowest one's relaxation strains the crystal by up to 2.6%."]}, "run_times": {"this_property": ["HSE06 single point with band energies (9 atoms, 45 k-points, bands at 7 k-points, spin-polarised): 74 s on 16 vCPUs (Intel Xeon).", "r²SCAN single point with independent-particle optics (9 atoms, 192 k-points, 48-point k-mesh for the optics, 123 bands, k·p interpolation between the k-points, spin-polarised): 75 s on 16 vCPUs (Intel Xeon).", "r²SCAN single point with independent-particle optics (9 atoms, 192 k-points, 1 k-point for the optics, 29 empty bands, spin-polarised): 48 s on 16 vCPUs (Intel Xeon).", "Together these used 53 vCPU-minutes."]}}